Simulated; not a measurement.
{"formula": "Np2Tc3Si4", "space_group": "P2_1/c", "property": "Bader charges", "method": {"name": "r²SCAN, with Bader's analysis of the density", "program": "our DFT code", "known_error": "In our tests on over 100 crystals, our DFT code's and VASP's mean charges of an element differed by 0.01 e in the median, and by about 0.3 e at most, in perchlorates, where our DFT code's match a calculation with all the electrons."}, "notes": ["Sites are numbered by element in the order of the structure's list, and are given only where an element's atoms differ by 0.05 e or more.", "A Bader charge is not an oxidation state: in a salt it's usually smaller, and in an alloy it also counts how the atoms share the space.", "Our own script averages the atoms' charges, and gives any maximum of the density on a bond between two like atoms of a non-metal or metalloid to those atoms.", "Electrons between the atoms, as in an electride, count as an atom's unless the density has a maximum there.", "The values leave out spin–orbit coupling.", "The remaining notes are on the crystal's structure and ground state.", "A partly filled 5f shell has several states in r²SCAN, and a calculation can end in one that is up to 0.1 eV per atom above the lowest, with another gap and another ranking of the magnetic orders. In our tests, r²SCAN's volumes for metals with moments on uranium, plutonium or americium ran from 6% too small to 15% too large.", "The ground state's moments on neptunium are the spins alone, without the orbital moments that spin–orbit coupling brings. The real moments on neptunium, and their order, may be quite different, and in many such metals they vanish.", "DFT can miss strong correlation in the 5f bands of neptunium, so the real states at the Fermi level may be quite different.", "r²SCAN can give a metal moments that are too large, or that the real one lacks, and can choose the wrong order."], "values": {"mean_charges_e": {"Np": 1.33, "Tc": -0.5, "Si": -0.28}, "charges_of_unlike_sites_e": {"Tc1": -0.34, "Tc2": -0.59}, "mean_basin_volumes_Å3": {"Np": 19.4, "Tc": 17.3, "Si": 15.2}}, "structure": {"cell": {"a": 6.812, "b": 8.1, "c": 5.65, "beta": 103.63}, "sites": [["Np", "4e", 0.2488, 0.0634, 0.5725], ["Tc", "2a", 0, 0, 0], ["Tc", "4e", 0.385, 0.7076, 0.6144], ["Si", "4e", 0.0842, 0.7485, 0.7781], ["Si", "4e", 0.3803, 0.091, 0.1144]], "relaxed_in": "r²SCAN", "starting_structure": "a calculated one from the Materials Project"}, "ground_state": {"method": "r²SCAN", "program": "our DFT code", "energy_above_hull_meV_per_atom": 0, "magnetic_order": "ferromagnetic"}, "run_times": {"this_property": ["Our DFT code, r²SCAN single point with Bader charges (18 atoms, 320 k-points, spin-polarised): 5.5 min on 16 vCPUs (Intel Xeon)."]}}